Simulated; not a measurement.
{"formula": "Mo3NiB3", "space_group": "Cmcm", "property": "relaxed structure and formation energy", "method": {"name": "r²SCAN", "program": "dft", "known_error": "On alloys and other crystals with few anions or none in our tests, it missed measured formation enthalpies by 0.05 eV per atom and volumes by 1.5% on average."}, "notes": ["A learned potential took the relaxation's first steps, and DFT finished it. No distortion of lower symmetry was looked for, except any that an order of spins or orbitals brings, so the crystal may be unstable against one.", "The hull is built from a list of measured and predicted phases of these elements, in the same method. Most of those were relaxed by a learned potential and then loosely by DFT, which in a few left the potential's cell as it was.", "In our tests the cohesive energies of 22 transition metals missed by 0.4 eV per atom on average, and a compound carries its elements' errors in proportion.", "The states at the Fermi level are averaged over about 0.1 eV.", "A label such as Mo1 counts that element's sites, in the structure's order.", "The formation energy is relative to bcc Mo, ferromagnetic fcc Ni and α-rhombohedral B.", "Our list of phases has no other structure of this formula, so none was compared."], "values": {"formation_energy_eV_per_atom": -0.512, "energy_above_hull_meV_per_atom": 0, "cohesive_energy_eV_per_atom": 6.24, "band_gap_eV": 0.0, "states_at_fermi_level_per_eV_per_atom": 0.35, "unenhanced_sommerfeld_coefficient_mJ_per_K2_per_mol_of_atoms": 0.82, "density_g_per_cm3": 8.78, "volume_Å3_per_atom": 10.24, "magnetic_order": "none", "dimensions_of_bonding": 3, "is_polar": false, "nearest_neighbours_Å": {"B–B": 1.86, "Ni–B": 2.08, "Mo–B": 2.3}, "neighbours": {"Mo1": "7 B (6 at 2.35 and 1 at 2.47 Å), 2 Ni at 2.68 Å and 8 Mo (4 at 2.84, 2 at 2.85 and 2 at 3.18 Å)", "Mo2": "6 B at 2.30 to 2.53 Å, 3 Ni (2 at 2.66 and 1 at 2.68 Å) and 8 Mo at 2.84 to 3.18 Å", "Ni": "4 B at 2.08 Å and 8 Mo (4 at 2.66 and 4 at 2.68 Å)", "B1": "2 B at 1.86 Å (115° apart) and 7 Mo (4 at 2.30, 2 at 2.35 and 1 at 2.47 Å)", "B2": "1 B at 1.86 Å, 2 Ni at 2.08 Å and 6 Mo at 2.31 to 2.53 Å"}, "shortest_distances_of_other_pairs_Å": {"Ni–Ni": 3.18}, "lowest_mixture_of_other_formulas": [{"formula": "Mo2NiB2", "space_group": "Immm", "share_of_atoms": 0.714, "formation_energy_eV_per_atom": -0.504, "structure_is_from": "the Materials Project"}, {"formula": "MoB", "space_group": "I4_1/amd", "share_of_atoms": 0.286, "formation_energy_eV_per_atom": -0.525, "structure_is_from": "the Materials Project"}], "energy_above_that_mixture_meV_per_atom": -3}, "structure": {"cell": {"a": 3.177, "b": 8.41, "c": 10.73}, "sites": [["Mo", "4c", 0, 0.0006, 0.25], ["Mo", "8f", 0, 0.287, 0.1086], ["Ni", "4a", 0, 0, 0], ["B", "4c", 0, 0.7064, 0.25], ["B", "8f", 0, 0.4122, 0.6039]], "relaxed_in": "r²SCAN", "before_relaxation": {"source": "a calculated one from the Materials Project", "space_group": "Cmcm", "cell": {"a": 3.188, "b": 8.466, "c": 10.81}, "sites": [["Mo", "4c", 0, 0.0021, 0.25], ["Mo", "8f", 0, 0.2873, 0.1091], ["Ni", "4a", 0, 0, 0], ["B", "4c", 0, 0.7088, 0.25], ["B", "8f", 0, 0.4105, 0.6054]]}}, "notes_on_the_results": {"notes": ["The relaxed crystal is itself among the listed phases, one from the Materials Project, and the Materials Project or the COD lists a sample in its space group.", "No lower state came from starting with parallel or opposed spins."]}, "run_times": {"relaxation_and_ground_state": ["r²SCAN single point, 2 runs (14 atoms): 10 s (288 k-points, light settings) and 24 s (80 k-points, spin-polarised) on 4 vCPUs (AMD EPYC).", "r²SCAN single point, 9 runs: from 9 s (14 atoms, 648 k-points) to 59 s (28 atoms, 144 k-points, spin-polarised, light settings) on 16 vCPUs, summing to 3.8 min.", "r²SCAN relaxation (14 atoms, 288 k-points, 6 steps): 20 s on 16 vCPUs (AMD EPYC).", "r²SCAN single point with band energies (14 atoms, 324 k-points, bands at 269 k-points): 12 s on 16 vCPUs (AMD EPYC).", "Together these used 72 vCPU-minutes."]}}